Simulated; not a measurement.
{"formula": "TlNiF3", "space_group": "P6_3/mmc", "property": "electric field gradients and quadrupole couplings", "method": {"name": "r²SCAN+U (U = 2.4 eV on Ni)", "program": "our DFT code", "known_error": "In our tests on 74 crystals, none a known magnet or with a U, 83 quadrupole couplings lay typically 10% from the measured ones, but small ones can be far off, and in four salts with nearly degenerate d orbitals Fe's Mössbauer splittings were mostly 1.6 to 3 times too large."}, "notes": ["The gradients are for atoms at rest. Vzz is the tensor's principal value of largest size. A coupling is the size of eQVzz/h, for the isotope's tabulated quadrupole moment Q (Stone, IAEA, INDC(NDS)-0833, 2021). A site's number counts its element's sites in the structure's order.", "Spin–orbit coupling is left out, which can move the gradients at and beside Tl. In our tests it moved some heavy elements' by next to nothing, and Bi's in Bi₂Se₃ by over half.", "We haven't compared a gradient at Tl1 and Tl2 with measurement, so the known error doesn't cover it.", "The gradients are those of the magnetic state, whose order, uneven filling of the orbitals or slight distortion can give a site a gradient or an asymmetry that the structure's symmetry forbids. Where it makes a site's atoms differ, the largest is given. An NQR line leaves out the hyperfine field of that order, which would split it.", "The remaining notes are on the crystal's structure and ground state.", "In our tests on five chlorides and bromides, the gap in r²SCAN with a U was up to 1.5 eV too narrow. We have tested no fluoride, whose gap may be several eV too narrow.", "r²SCAN+U can choose the wrong magnetic order, or give one to a crystal that really has none."], "caution": "Some of these results are doubtful; see the notes after them.", "structure": {"cell": {"a": 5.857, "c": 14.327}, "sites": [["Tl", "2b", 0, 0, 0.25], ["Tl", "4f", "1/3", "2/3", 0.0949], ["Ni", "2a", 0, 0, 0], ["Ni", "4f", "1/3", "2/3", 0.6545], ["F", "6h", 0.5183, 0.0366, 0.25], ["F", "12k", 0.1658, 0.3316, 0.5794]], "relaxed_in": "r²SCAN+U (U = 2.4 eV on Ni)", "starting_structure": "a calculated one from the Materials Cloud three-dimensional crystals database, as copied in the data set Massive Atomic Diversity"}, "values": {"sites": {"Tl1": {"Vzz_1e21_V_per_m2": 1.25, "asymmetry": 0.0}, "Tl2": {"Vzz_1e21_V_per_m2": 1.3, "asymmetry": 0.0}, "Ni1": {"Vzz_1e21_V_per_m2": 0.024, "asymmetry": 0.0, "Vzz_axis": "along c", "isotope": "61Ni", "quadrupole_coupling_size_MHz": 0.094, "highest_NQR_line_MHz": 0.047}, "Ni2": {"Vzz_1e21_V_per_m2": -0.086, "asymmetry": 0.0, "Vzz_axis": "along c", "isotope": "61Ni", "quadrupole_coupling_size_MHz": 0.339, "highest_NQR_line_MHz": 0.169}, "F1": {"Vzz_1e21_V_per_m2": -5.51, "asymmetry": 0.34}, "F2": {"Vzz_1e21_V_per_m2": 10.6, "asymmetry": 0.02}}}, "ground_state": {"method": "r²SCAN+U", "program": "our DFT code", "energy_above_hull_meV_per_atom": 0, "magnetic_order": "ferrimagnetic"}, "notes_on_the_results": {"notes": ["By Löwdin's projections, Ni1's d orbitals hold 8.18 electrons, and dxy + dx²−y² − (dxz + dyz)/2 − dz² is −0.03, with z along the axis of Vzz; Ni2's d orbitals hold 8.20 electrons, and dxy + dx²−y² − (dxz + dyz)/2 − dz² is +0.02, with z along the axis of Vzz. These counts move charge from anions to cations, so they compare only between sites with like neighbours, and to about 0.03 electron. A positive imbalance makes Vzz more positive, but uneven p orbitals, which aren't counted, often outweigh it.", "The gradient at Ni1 and Ni2 is less sure than the known error says. In our repeats of gradients over 0.3 × 10²¹ V/m² that passed our other checks, our DFT code's and VASP's sizes differed by over a quarter at 17 of 48 sites of Ni and 12 of 44 of Ir, against 4% of all others."]}, "run_times": {"this_property": ["Our DFT code, r²SCAN+U single point with electric field gradients (30 atoms, 147 k-points, spin-polarised): 35 s on 16 vCPUs (AMD EPYC).", "Our DFT code, r²SCAN+U single point (30 atoms, 147 k-points, spin-polarised): 42 s on 16 vCPUs (AMD EPYC).", "Together these used 21 vCPU-minutes."]}}